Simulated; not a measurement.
{"formula": "Ag2InAlSe4", "space_group": "I-4", "property": "point defect", "of": {"defect": "In on Al's site"}, "method": {"name": "HSE06 supercell at one k-point, with the atoms held where r²SCAN+rVV10 left them after a search in PBEsol, and corrected for its size", "program": "VASP 6.6.1, with our DFT code for the band gap and the permittivities, and pydefect 0.10.1 for the correction", "known_error": "This sort of defect wasn't checked systematically, but donors' levels deeper than 0.1 eV were 0.3 eV from measured ones on average, and anion vacancies' 0.5 eV."}, "notes": ["Charges from +2 to −2 were calculated, in a supercell of 48 atoms whose images lie 11.1 Å apart. There, at one mean-value k-point, away from Γ, VASP relaxed eleven defect structures with PBEsol, and then, with r²SCAN+rVV10, the best at each charge that the defect held. A relaxation stops, often at its first step in the second functional, once it is predicted to gain under 4 meV more in the first or 8 meV in the second, and that gain is counted. One that runs out of steps may have up to 50 meV left. The size correction (after Kumagai and Oba) uses a static permittivity of 9.6 to 9.7 by axis.", "An electron that might trap itself beside it wasn't sought. Only the nearest neighbours are listed, so longer bonds may be left out.", "The remaining notes are on the crystal's structure and ground state.", "r²SCAN+rVV10 puts Cu's and Ag's filled d levels too high, so such a compound's gap is typically 0.6 to 1.1 eV too narrow, and can close."], "values": {"host_band_gap_eV": 1.61, "stable_charges": [0], "transition_levels": []}, "structure": {"cell": {"a": 6.051, "c": 11.316}, "sites": [["Ag", "2a", 0, 0, 0], ["Ag", "2c", 0, 0.5, 0.25], ["In", "2b", 0, 0, 0.5], ["Al", "2d", 0, 0.5, 0.75], ["Se", "8g", 0.2292, 0.2652, 0.632]], "relaxed_in": "r²SCAN+rVV10", "starting_structure": "a calculated one from the Materials Project"}, "ground_state": {"method": "r²SCAN+rVV10", "program": "our DFT code", "energy_above_hull_meV_per_atom": 1, "magnetic_order": "none"}, "notes_on_the_results": {"notes": ["VASP then ran HSE06 on two of the defect's structures and on the perfect cell, with the atoms held. Those are the states that were stable in r²SCAN or might become so, and the hybrid hasn't tested any other charge. The valence-band top is the perfect cell's highest level, moved by r²SCAN's step from its k-point to the true top, and the gap of 1.6 eV is HSE06's by our DFT code.", "The defect is neutral at every Fermi level, with no level found in the gap. No positive state was found to be stable in the gap (though the crossing (+1/0) lies only 0.13 eV inside the valence band). No negative state was found to be stable in the gap.", "Counting from the valence-band top, the study from r²SCAN+rVV10's energies, in the same gap, has no level in the gap.", "At a charge of 0, it has 4 Se at 2.58 Å, where Al had 4 Se at 2.39 Å."]}, "run_times": {"this_property": ["Our DFT code, r²SCAN single point, 2 runs (8 atoms): 12 s (200 k-points) and 14 s (4×4×4 k-mesh) on 4 vCPUs.", "Our DFT code, r²SCAN single point with band energies, 3 runs (8 atoms): from 7 s (5×5×5 k-mesh, bands at 4 k-points) to 13 s (4×4×4 k-mesh, bands at 3 k-points) on 4 vCPUs, summing to 31 s.", "Our DFT code, HSE06 single point with band energies (8 atoms, 75 k-points, bands at 2 k-points): 43 s on 16 vCPUs (AMD EPYC).", "Our DFT code, r²SCAN DFPT Γ-point phonons, permittivity and Born charges with their ground state (8 atoms, 5×5×5 k-mesh, 8×8×8 k-mesh for the density and further k-points of its own for the field's response): 3.4 min on 4 vCPUs (AMD EPYC).", "pydefect, finite-size charge corrections, 12 runs: 1 to 3 s each on 4 vCPUs, summing to 24 s.", "Its runs, timed or not, include those on the perfect crystal, and the semilocal search for the defect's structures."]}}